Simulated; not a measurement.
{"pair": "Mo–Te", "atomic_numbers": [42, 52], "series": ["Short-range repulsion between Mo and another atom", "Short-range repulsion between Te and another atom"], "about": "The energy of two neutral atoms as they're pushed together, over that of the separate atoms in the same method. It sets how an ion scatters and slows in plasma etching, sputtering and implantation. Each value is that of the lowest electronic state found with the nuclei at rest. A real collision can be too fast to stay in that state, and can eject electrons, and in a solid the neighbours change the last few eV.", "method": "All-electron calculations in PySCF, spin-unrestricted, with scalar relativity (spin-free X2C), Gaussian nuclei, density fitting and no spin–orbit coupling. The basis is Dyall's uncontracted all-electron triple-zeta one, to which we added even-tempered diffuse functions, and d and f functions in its gaps. It has no counterpoise correction. Of the functionals, r²SCAN is the main one, and only ωB97M-V has a term for dispersion.", "search": "At each distance r²SCAN searched the spins and the numbers of filled σ, π, δ and φ orbitals, in the like double-zeta basis, with real orbitals and the symmetry C2v. It moved one electron at a time, tried the neighbouring distances' configurations and orbitals, and tried opposite spins on the two atoms. The other methods ranked up to twelve of its configurations within 2 eV of its lowest, in that basis. Its own lowest few and each of theirs were then run in the triple-zeta basis, where each method gives its lowest. They all start from r²SCAN's orbitals, so they can miss a state that it puts higher or lacks, as where Hartree–Fock would part the two spins further, or slide into another of the same symmetry. No solution's stability was tested, so one may be a saddle point, and too high. For each free atom, up to eight within 2 eV were run in every method. A d-block atom was also run from every high-spin filling of its s and d orbitals, and of their hybrids. Under about 100 eV, Hartree–Fock then made a like search of its own for the pair, and gives the lower of its two results. MP2 and CCSD(T) weren't run on that search's states.", "correlated_methods": "CCSD(T) is unrestricted MP2 in the triple-zeta basis, plus the difference between CCSD(T) and MP2 in the double-zeta one, without its highest empty orbitals. For the pair it's the lowest over the configurations that are lowest in r²SCAN, ωB97M-V or MP2. A run with an amplitude over 0.6 has broken down, and isn't counted, for the pair or for an atom. CCSD(T) also needs the same Hartree–Fock determinant in both bases. So under 100 eV it isn't given where a jump in the difference between their MP2 correlation energies suggests otherwise, as at about 0.2% of points. MP2 and CCSD(T) correlate the outer 30 of the 94 electrons, and are given only at distances where a gap still lies between those and the rest. In MP2 tests of four heavy pairs that freeze shallow shells, that raised the repulsion by up to 4% at 20 to 110 eV, and by up to 16% at a few eV.", "formulas": "ZBL, Kr–C and Molière aren't calculations of this pair. They're the general screened Coulomb formulas that simulators of sputtering and implantation use, with the last two on Firsov's screening length, as in SDTrimSP's manual (Mutzke et al., report IPP 2019-02).", "numerical_checks": "A sample of 89 pairs was searched again, about twice as widely. Atoms with open d shells are the hardest to search, and there is one such atom in 39 of those pairs, and two in 14. Of the sample's 1845 distances, the second search was over 0.05 eV lower at 5 (at worst by 0.08 eV, for Mg–La at 2.2 Å, or 4% of its energy of 2.11 eV), and the first at 4 (at worst by 0.12 eV, for Br–Zr at 2 Å, or 7.1% of its energy of -1.67 eV). At 24 test geometries of 12 pairs, a much finer grid, exact integrals on the same density, and dropping fewer nearly dependent functions each moved r²SCAN's repulsion by at most 0.004 eV, and at most 0.7%.", "lab_check": "This sort of pair hasn't been checked against measurements, which we have only for pairs of noble gases. Pairs of noble gases missed our check against 26 curves of 14 pairs, which were fitted to the scattering of fast beams between 1954 and 1974, and mostly come from one review (Leonas, Sov. Phys. Usp. 15, 266 (1973)). At the middles of those curves, from 0.4 to 78 eV, r²SCAN's closest approach is off by a mean 5.4% (the mark was 5%, the signed mean is +3.7% and the worst 13%), CCSD(T)'s by 5.4% and the ZBL formula's by 9.7%. In its changes between pairs, of a mean 0.61 Å, r²SCAN is off by 21% (the mark was a third), with the right sign in 219 of the 222 over 0.1 Å.", "free_atoms_in_r²SCAN": {"Mo": {"spin": 6, "highest_filled_level_eV": -4.82}, "Te": {"spin": 2, "highest_filled_level_eV": -5.5}}, "energies_eV": [{"distance_Å": 0.35, "r²SCAN": 8491.8, "LDA": 8466.2, "PBE0": 8486.0, "ωB97M-V": 8491.0, "Hartree–Fock": 8509.5, "MP2": 8501.2, "CCSD(T)": 8502.7, "ZBL": 8594.4, "Kr–C": 8032.2, "Molière": 9012.7}, {"distance_Å": 0.4, "r²SCAN": 5833.0, "LDA": 5811.5, "PBE0": 5828.8, "ωB97M-V": 5832.6, "Hartree–Fock": 5849.5, "MP2": 5841.0, "CCSD(T)": 5842.3, "ZBL": 5939.4, "Kr–C": 5520.3, "Molière": 6475.7}, {"distance_Å": 0.45, "r²SCAN": 4193.1, "LDA": 4174.8, "PBE0": 4190.1, "ωB97M-V": 4193.2, "Hartree–Fock": 4209.6, "MP2": 4200.8, "CCSD(T)": 4201.9, "ZBL": 4220.0, "Kr–C": 3894.7, "Molière": 4754.0}, {"distance_Å": 0.5, "r²SCAN": 3118.3, "LDA": 3103.9, "PBE0": 3116.1, "ωB97M-V": 3118.8, "Hartree–Fock": 3131.8, "MP2": 3124.3, "CCSD(T)": 3125.6, "ZBL": 3066.6, "Kr–C": 2808.2, "Molière": 3545.6}, {"distance_Å": 0.6, "r²SCAN": 1794.8, "LDA": 1782.4, "PBE0": 1793.0, "ωB97M-V": 1795.2, "Hartree–Fock": 1808.9, "MP2": 1798.3, "CCSD(T)": 1800.2, "ZBL": 1706.6, "Kr–C": 1537.9, "Molière": 2039.3}, {"distance_Å": 0.7, "r²SCAN": 1038.7, "LDA": 1028.5, "PBE0": 1036.9, "ωB97M-V": 1038.5, "Hartree–Fock": 1049.8, "MP2": 1039.4, "CCSD(T)": 1041.3, "ZBL": 1001.0, "Kr–C": 888.1, "Molière": 1209.9}, {"distance_Å": 0.8, "r²SCAN": 620.8, "LDA": 613.0, "PBE0": 619.5, "ωB97M-V": 620.6, "Hartree–Fock": 629.4, "MP2": 620.4, "CCSD(T)": 622.1, "ZBL": 610.6, "Kr–C": 533.1, "Molière": 733.5}, {"distance_Å": 0.9, "r²SCAN": 392.3, "LDA": 385.9, "PBE0": 391.3, "ωB97M-V": 392.0, "Hartree–Fock": 399.7, "MP2": 391.3, "CCSD(T)": 392.8, "ZBL": 384.1, "Kr–C": 329.1, "Molière": 451.9}, {"distance_Å": 1.0, "r²SCAN": 257.4, "LDA": 252.2, "PBE0": 256.8, "ωB97M-V": 257.4, "Hartree–Fock": 264.4, "MP2": 256.6, "CCSD(T)": 258.1, "ZBL": 247.9, "Kr–C": 207.5, "Molière": 281.9}, {"distance_Å": 1.1, "r²SCAN": 171.8, "LDA": 166.9, "PBE0": 171.3, "ωB97M-V": 171.7, "Hartree–Fock": 178.6, "MP2": 170.6, "CCSD(T)": 172.2, "ZBL": 163.6, "Kr–C": 132.9, "Molière": 177.6}, {"distance_Å": 1.2, "r²SCAN": 115.3, "LDA": 110.5, "PBE0": 114.8, "ωB97M-V": 115.1, "Hartree–Fock": 122.0, "MP2": 113.4, "CCSD(T)": 115.2, "ZBL": 110.2, "Kr–C": 86.13, "Molière": 112.9}, {"distance_Å": 1.3, "r²SCAN": 77.52, "LDA": 73.28, "PBE0": 77.16, "ωB97M-V": 77.36, "Hartree–Fock": 83.73, "MP2": 75.41, "CCSD(T)": 77.33, "ZBL": 75.55, "Kr–C": 56.35, "Molière": 72.22}, {"distance_Å": 1.4, "r²SCAN": 52.2, "LDA": 48.77, "PBE0": 52.04, "ωB97M-V": 52.29, "Hartree–Fock": 56.89, "MP2": 50.9, "CCSD(T)": 52.21, "ZBL": 52.67, "Kr–C": 37.15, "Molière": 46.48}, {"distance_Å": 1.5, "r²SCAN": 34.78, "LDA": 31.45, "PBE0": 34.44, "ωB97M-V": 34.48, "Hartree–Fock": 38.63, "MP2": 33.33, "CCSD(T)": 34.43, "ZBL": 37.27, "Kr–C": 24.64, "Molière": 30.07}, {"distance_Å": 1.6, "r²SCAN": 22.03, "LDA": 19.0, "PBE0": 21.73, "ωB97M-V": 21.69, "Hartree–Fock": 26.41, "MP2": 20.69, "CCSD(T)": 21.6, "ZBL": 26.74, "Kr–C": 16.43, "Molière": 19.54}, {"distance_Å": 1.8, "r²SCAN": 7.756, "LDA": 5.183, "PBE0": 7.571, "ωB97M-V": 7.425, "Hartree–Fock": 11.66, "MP2": 6.676, "CCSD(T)": 7.262, "ZBL": 14.27, "Kr–C": 7.396, "Molière": 8.347}, {"distance_Å": 2.0, "r²SCAN": 1.172, "LDA": -0.68, "PBE0": 1.192, "ωB97M-V": 1.289, "Hartree–Fock": 4.528, "MP2": 0.831, "CCSD(T)": 1.09, "ZBL": 7.914, "Kr–C": 3.373, "Molière": 3.609}, {"distance_Å": 2.2, "r²SCAN": -1.562, "LDA": -3.054, "PBE0": -1.498, "ωB97M-V": -1.344, "Hartree–Fock": 1.236, "MP2": -1.41, "CCSD(T)": -1.52, "ZBL": 4.525, "Kr–C": 1.554, "Molière": 1.577}, {"distance_Å": 2.4, "r²SCAN": -2.454, "LDA": -3.726, "PBE0": -2.373, "ωB97M-V": -2.232, "Hartree–Fock": -0.232, "MP2": -2.147, "CCSD(T)": -2.354, "ZBL": 2.648, "Kr–C": 0.722, "Molière": 0.694}], "closest_approach": {"about": "The turning point of a head-on collision with that energy in the centre-of-mass frame, by interpolating each method's energies.", "values": [{"energy_eV": 1, "distance_Å": {"r²SCAN": 2.009, "LDA": 1.922, "PBE0": 2.01, "ωB97M-V": 2.015, "Hartree–Fock": 2.221, "MP2": 1.99, "CCSD(T)": 2.005, "ZBL": 2.78, "Kr–C": 2.315, "Molière": 2.311}, "formulas'_errors_in_%_of_r²SCAN's_distance": {"ZBL": 38.4, "Kr–C": 15.2, "Molière": 15.0}, "of_the_methods_but_Hartree–Fock": {"spread_in_%_of_r²SCAN's_distance": 4.6, "against_ZBL": "all stop the atoms closer together"}}, {"energy_eV": 3, "distance_Å": {"r²SCAN": 1.925, "LDA": 1.856, "PBE0": 1.924, "ωB97M-V": 1.925, "Hartree–Fock": 2.076, "MP2": 1.903, "CCSD(T)": 1.918, "ZBL": 2.353, "Kr–C": 2.03, "Molière": 2.044}, "formulas'_errors_in_%_of_r²SCAN's_distance": {"ZBL": 22.2, "Kr–C": 5.5, "Molière": 6.2}, "of_the_methods_but_Hartree–Fock": {"spread_in_%_of_r²SCAN's_distance": 3.6, "against_ZBL": "all stop the atoms closer together"}}, {"energy_eV": 10, "distance_Å": {"r²SCAN": 1.756, "LDA": 1.709, "PBE0": 1.752, "ωB97M-V": 1.749, "Hartree–Fock": 1.835, "MP2": 1.734, "CCSD(T)": 1.746, "ZBL": 1.919, "Kr–C": 1.724, "Molière": 1.757}, "formulas'_errors_in_%_of_r²SCAN's_distance": {"ZBL": 9.3, "Kr–C": -1.8, "Molière": 0.1}, "of_the_methods_but_Hartree–Fock": {"spread_in_%_of_r²SCAN's_distance": 2.7, "against_ZBL": "all stop the atoms closer together"}}, {"energy_eV": 30, "distance_Å": {"r²SCAN": 1.534, "LDA": 1.51, "PBE0": 1.531, "ωB97M-V": 1.531, "Hartree–Fock": 1.567, "MP2": 1.523, "CCSD(T)": 1.531, "ZBL": 1.565, "Kr–C": 1.452, "Molière": 1.501}, "formulas'_errors_in_%_of_r²SCAN's_distance": {"ZBL": 2.0, "Kr–C": -5.3, "Molière": -2.2}, "of_the_methods_but_Hartree–Fock": {"spread_in_%_of_r²SCAN's_distance": 1.5, "against_ZBL": "all stop the atoms closer together"}}, {"energy_eV": 100, "distance_Å": {"r²SCAN": 1.236, "LDA": 1.224, "PBE0": 1.235, "ωB97M-V": 1.235, "Hartree–Fock": 1.253, "MP2": 1.231, "CCSD(T)": 1.235, "ZBL": 1.225, "Kr–C": 1.165, "Molière": 1.227}, "formulas'_errors_in_%_of_r²SCAN's_distance": {"ZBL": -0.9, "Kr–C": -5.7, "Molière": -0.7}, "of_the_methods_but_Hartree–Fock": {"spread_in_%_of_r²SCAN's_distance": 0.9, "against_ZBL": "they disagree on the sign"}}, {"energy_eV": 300, "distance_Å": {"r²SCAN": 0.963, "LDA": 0.959, "PBE0": 0.962, "ωB97M-V": 0.963, "Hartree–Fock": 0.969, "MP2": 0.962, "CCSD(T)": 0.963, "ZBL": 0.956, "Kr–C": 0.92, "Molière": 0.987}, "formulas'_errors_in_%_of_r²SCAN's_distance": {"ZBL": -0.7, "Kr–C": -4.5, "Molière": 2.5}, "of_the_methods_but_Hartree–Fock": {"spread_in_%_of_r²SCAN's_distance": 0.5, "against_ZBL": "all stop the atoms farther apart"}}, {"energy_eV": 1000, "distance_Å": {"r²SCAN": 0.707, "LDA": 0.705, "PBE0": 0.707, "ωB97M-V": 0.707, "Hartree–Fock": 0.709, "MP2": 0.707, "CCSD(T)": 0.708, "ZBL": 0.7, "Kr–C": 0.678, "Molière": 0.738}, "formulas'_errors_in_%_of_r²SCAN's_distance": {"ZBL": -1.0, "Kr–C": -4.2, "Molière": 4.3}, "of_the_methods_but_Hartree–Fock": {"spread_in_%_of_r²SCAN's_distance": 0.3, "against_ZBL": "all stop the atoms farther apart"}}, {"energy_eV": 3000, "distance_Å": {"r²SCAN": 0.507, "LDA": 0.506, "PBE0": 0.507, "ωB97M-V": 0.507, "Hartree–Fock": 0.507, "MP2": 0.507, "CCSD(T)": 0.507, "ZBL": 0.504, "Kr–C": 0.4897, "Molière": 0.529}, "formulas'_errors_in_%_of_r²SCAN's_distance": {"ZBL": -0.6, "Kr–C": -3.4, "Molière": 4.5}, "of_the_methods_but_Hartree–Fock": {"spread_in_%_of_r²SCAN's_distance": 0.2, "against_ZBL": "all stop the atoms farther apart"}}]}, "momentum_transfer_cross_section": {"about": "The classical scattering integral of 1 − cos θ over the impact area, at that energy in the centre-of-mass frame, by our own quadrature. A calculated curve counts only where it's positive, so the pair's attraction is left out. The nuclear stopping is the energy that the moving atom loses to one at rest, integrated over the impact area, and so is that area times half its loss in a head-on collision. It's for the elements' mean masses, and leaves out electronic stopping.", "values": [{"energy_eV": 100, "area_Å²": {"r²SCAN": 5.57, "LDA": 5.46, "PBE0": 5.56, "ωB97M-V": 5.57, "Hartree–Fock": 5.71, "MP2": 5.52, "CCSD(T)": 5.57, "ZBL": 5.45, "Kr–C": 4.87, "Molière": 5.33}, "formulas'_errors_in_%_of_r²SCAN's_area": {"ZBL": -2.1, "Kr–C": -12.5, "Molière": -4.3}, "nuclear_stopping": {"Mo on Te": {"energy_in_the_laboratory_eV": 175, "eV_Å²": {"r²SCAN": 478.0, "ZBL": 468.0}}, "Te on Mo": {"energy_in_the_laboratory_eV": 233, "eV_Å²": {"r²SCAN": 636.0, "ZBL": 623.0}}}}, {"energy_eV": 300, "area_Å²": {"r²SCAN": 3.5, "LDA": 3.46, "PBE0": 3.49, "ωB97M-V": 3.49, "Hartree–Fock": 3.55, "MP2": 3.49, "CCSD(T)": 3.5, "ZBL": 3.39, "Kr–C": 3.12, "Molière": 3.54}, "formulas'_errors_in_%_of_r²SCAN's_area": {"ZBL": -3.1, "Kr–C": -10.6, "Molière": 1.4}, "nuclear_stopping": {"Mo on Te": {"energy_in_the_laboratory_eV": 526, "eV_Å²": {"r²SCAN": 900.0, "ZBL": 872.0}}, "Te on Mo": {"energy_in_the_laboratory_eV": 699, "eV_Å²": {"r²SCAN": 1200.0, "ZBL": 1160.0}}}}, {"energy_eV": 1000, "area_Å²": {"r²SCAN": 1.91, "LDA": 1.9, "PBE0": 1.91, "ωB97M-V": 1.91, "Hartree–Fock": 1.92, "MP2": 1.91, "CCSD(T)": 1.91, "ZBL": 1.88, "Kr–C": 1.76, "Molière": 2.07}, "formulas'_errors_in_%_of_r²SCAN's_area": {"ZBL": -1.6, "Kr–C": -8.0, "Molière": 8.2}, "nuclear_stopping": {"Mo on Te": {"energy_in_the_laboratory_eV": 1752, "eV_Å²": {"r²SCAN": 1640.0, "ZBL": 1610.0}}, "Te on Mo": {"energy_in_the_laboratory_eV": 2330, "eV_Å²": {"r²SCAN": 2180.0, "ZBL": 2150.0}}}}, {"energy_eV": 3000, "area_Å²": {"r²SCAN": 1.04, "LDA": 1.03, "PBE0": 1.04, "ωB97M-V": 1.04, "Hartree–Fock": 1.04, "MP2": 1.04, "CCSD(T)": 1.04, "ZBL": 1.01, "Kr–C": 0.954, "Molière": 1.13}, "formulas'_errors_in_%_of_r²SCAN's_area": {"ZBL": -2.5, "Kr–C": -8.1, "Molière": 8.9}, "nuclear_stopping": {"Mo on Te": {"energy_in_the_laboratory_eV": 5256, "eV_Å²": {"r²SCAN": 2670.0, "ZBL": 2610.0}}, "Te on Mo": {"energy_in_the_laboratory_eV": 6990, "eV_Å²": {"r²SCAN": 3550.0, "ZBL": 3470.0}}}}]}, "electronic_states": {"about": "In r²SCAN. The screening is the energy as a share of the bare nuclei's repulsion. The spin is the excess of electrons with one spin over those with the other, or 2S. Where S² is well over S(S + 1), the determinant mixes several spin states, and its spin needn't be the true ground state's. Other methods' spins are given where their lowest configuration's differs. A dipole is positive if the second atom's end is. The next configuration's energy is over the lowest's, and is given only where one that was run lies within 1 eV. It has to differ in its numbers of σ, π, δ or φ electrons, or of doubly filled orbitals.", "values": [{"distance_Å": 0.35, "screening": 0.0945, "electrons": "36 σ, 38 π, 16 δ, 4 φ", "spin": 2, "S²": 2.02, "highest_filled_level_eV": -5.36, "dipole_D": -1.38, "starts_tried": 16}, {"distance_Å": 0.4, "screening": 0.0742, "electrons": "36 σ, 38 π, 16 δ, 4 φ", "spin": 2, "S²": 2.02, "highest_filled_level_eV": -4.61, "dipole_D": -2.84, "starts_tried": 15}, {"distance_Å": 0.45, "screening": 0.06, "electrons": "36 σ, 38 π, 16 δ, 4 φ", "spin": 2, "S²": 2.32, "highest_filled_level_eV": -4.75, "dipole_D": -3.61, "next_configuration_eV": 0.29, "starts_tried": 20}, {"distance_Å": 0.5, "screening": 0.0496, "electrons": "36 σ, 38 π, 18 δ, 2 φ", "spin": 6, "S²": 12.02, "highest_filled_level_eV": -4.69, "dipole_D": -3.64, "starts_tried": 23}, {"distance_Å": 0.6, "screening": 0.0342, "electrons": "37 σ, 40 π, 17 δ", "spin": 2, "S²": 2.01, "highest_filled_level_eV": -4.0, "dipole_D": 0.06, "next_configuration_eV": 0.65, "starts_tried": 22}, {"distance_Å": 0.7, "screening": 0.0231, "electrons": "38 σ, 40 π, 16 δ", "spin": 0, "S²": 0.0, "highest_filled_level_eV": -4.03, "dipole_D": 2.25, "starts_tried": 12}, {"distance_Å": 0.8, "screening": 0.0158, "electrons": "38 σ, 40 π, 16 δ", "spin": 0, "S²": 0.0, "highest_filled_level_eV": -4.14, "dipole_D": 2.19, "starts_tried": 9}, {"distance_Å": 0.9, "screening": 0.0112, "electrons": "38 σ, 40 π, 16 δ", "spin": 0, "S²": 0.0, "highest_filled_level_eV": -4.14, "dipole_D": 2.61, "next_configuration_eV": 0.24, "starts_tried": 11}, {"distance_Å": 1.0, "screening": 0.00818, "electrons": "37 σ, 41 π, 16 δ", "spin": 2, "S²": 2.01, "highest_filled_level_eV": -3.86, "dipole_D": 1.48, "spin_in_other_methods": {"MP2": 0, "CCSD(T)": 0}, "next_configuration_eV": 0.52, "starts_tried": 12}, {"distance_Å": 1.1, "screening": 0.00601, "electrons": "37 σ, 41 π, 16 δ", "spin": 2, "S²": 2.01, "highest_filled_level_eV": -3.91, "dipole_D": 1.28, "spin_in_other_methods": {"LDA": 0, "MP2": 0, "CCSD(T)": 0}, "next_configuration_eV": 0.4, "starts_tried": 15}, {"distance_Å": 1.2, "screening": 0.0044, "electrons": "38 σ, 40 π, 16 δ", "spin": 0, "S²": 0.0, "highest_filled_level_eV": -3.98, "dipole_D": 1.63, "spin_in_other_methods": {"Hartree–Fock": 2}, "next_configuration_eV": 0.06, "starts_tried": 42}, {"distance_Å": 1.3, "screening": 0.0032, "electrons": "38 σ, 40 π, 16 δ", "spin": 0, "S²": 0.0, "highest_filled_level_eV": -3.92, "dipole_D": 1.04, "spin_in_other_methods": {"Hartree–Fock": 4}, "next_configuration_eV": 0.43, "starts_tried": 39}, {"distance_Å": 1.4, "screening": 0.00232, "electrons": "39 σ, 40 π, 15 δ", "spin": 2, "S²": 2.02, "highest_filled_level_eV": -4.06, "dipole_D": 1.13, "spin_in_other_methods": {"Hartree–Fock": 6}, "next_configuration_eV": 0.29, "starts_tried": 50}, {"distance_Å": 1.5, "screening": 0.00166, "electrons": "40 σ, 40 π, 14 δ", "spin": 0, "S²": 1.01, "highest_filled_level_eV": -4.24, "dipole_D": -0.07, "spin_in_other_methods": {"LDA": 2, "PBE0": 2, "ωB97M-V": 2, "Hartree–Fock": 6, "MP2": 2, "CCSD(T)": 2}, "next_configuration_eV": 0.04, "starts_tried": 44}, {"distance_Å": 1.6, "screening": 0.00112, "electrons": "40 σ, 40 π, 14 δ", "spin": 0, "S²": 1.01, "highest_filled_level_eV": -4.55, "dipole_D": -0.58, "spin_in_other_methods": {"LDA": 2, "PBE0": 2, "ωB97M-V": 2, "Hartree–Fock": 6, "MP2": 2, "CCSD(T)": 2}, "next_configuration_eV": 0.31, "starts_tried": 41}, {"distance_Å": 1.8, "screening": 0.000444, "electrons": "39 σ, 41 π, 14 δ", "spin": 4, "S²": 6.04, "highest_filled_level_eV": -3.73, "dipole_D": -1.71, "spin_in_other_methods": {"LDA": 2, "PBE0": 2, "ωB97M-V": 2, "MP2": 2, "CCSD(T)": 2}, "next_configuration_eV": 0.1, "starts_tried": 42}, {"distance_Å": 2.0, "screening": 7.45e-05, "electrons": "39 σ, 41 π, 14 δ", "spin": 4, "S²": 6.07, "highest_filled_level_eV": -3.92, "dipole_D": -2.41, "spin_in_other_methods": {"LDA": 2, "ωB97M-V": 2, "MP2": 2, "CCSD(T)": 2}, "next_configuration_eV": 0.5, "starts_tried": 33}, {"distance_Å": 2.2, "screening": -0.000109, "electrons": "39 σ, 41 π, 14 δ", "spin": 4, "S²": 6.15, "highest_filled_level_eV": -4.18, "dipole_D": -3.1, "next_configuration_eV": 0.89, "starts_tried": 31}, {"distance_Å": 2.4, "screening": -0.000187, "electrons": "39 σ, 41 π, 14 δ", "spin": 4, "S²": 6.34, "highest_filled_level_eV": -4.39, "dipole_D": -3.7, "starts_tried": 32}]}, "convergence_with_the_basis": [{"distance_Å": 0.5, "r²SCAN_eV": {"double_zeta": 3144.9, "triple_zeta": 3118.3, "quadruple_zeta": 3104.1}, "triple_over_quadruple_in_%": 0.5}, {"distance_Å": 1.0, "r²SCAN_eV": {"double_zeta": 260.4, "triple_zeta": 257.4, "quadruple_zeta": 256.0}, "triple_over_quadruple_in_%": 0.5}, {"distance_Å": 1.5, "r²SCAN_eV": {"double_zeta": 35.2, "triple_zeta": 34.78, "quadruple_zeta": 34.61}, "triple_over_quadruple_in_%": 0.5}, {"distance_Å": 2.0, "r²SCAN_eV": {"double_zeta": 1.215, "triple_zeta": 1.172, "quadruple_zeta": 1.147}, "triple_over_quadruple_in_%": 2.2}], "against_VASP": {"about": "How close VASP's PAW files can come. These are other runs than those above: r²SCAN without spin and with Fermi smearing of 0.3 eV, for the pair and its atoms, so that both codes treat spin and occupations alike. The values are free energies. VASP had its PBE-made files, a cubic box of 11 Å and the stated cutoff. Its error is against PySCF with all electrons, and includes those of its frozen cores, its overlapping spheres, its cutoff and its box, and that of PySCF's basis. The box's reached 3.5% in tests with Cs, at 3 eV. VASP's error is given as a percentage only where the all-electron repulsion is over 3 eV. A null is a run that didn't converge or finish, as VASP's may not where its spheres overlap far.", "values": [{"distance_Å": 1.0, "all_electrons_eV": 253.5, "VASP_eV": {"Mo and Te at 400 eV": 67.09, "Mo_pv and Te at 400 eV": 94.85, "Mo_sv_GW and Te_sv_GW at 900 eV": 269.3}, "error_in_%": {"Mo and Te at 400 eV": -73.5, "Mo_pv and Te at 400 eV": -62.6, "Mo_sv_GW and Te_sv_GW at 900 eV": 6.2}}, {"distance_Å": 1.1, "all_electrons_eV": 167.8, "VASP_eV": {"Mo and Te at 400 eV": 52.83, "Mo_pv and Te at 400 eV": 70.76, "Mo_sv_GW and Te_sv_GW at 900 eV": 171.8}, "error_in_%": {"Mo and Te at 400 eV": -68.5, "Mo_pv and Te at 400 eV": -57.8, "Mo_sv_GW and Te_sv_GW at 900 eV": 2.4}}, {"distance_Å": 1.2, "all_electrons_eV": 111.2, "VASP_eV": {"Mo and Te at 400 eV": 41.93, "Mo_pv and Te at 400 eV": 54.12, "Mo_sv_GW and Te_sv_GW at 900 eV": 112.4}, "error_in_%": {"Mo and Te at 400 eV": -62.3, "Mo_pv and Te at 400 eV": -51.3, "Mo_sv_GW and Te_sv_GW at 900 eV": 1.1}}, {"distance_Å": 1.3, "all_electrons_eV": 73.48, "VASP_eV": {"Mo and Te at 400 eV": 33.42, "Mo_pv and Te at 400 eV": 41.81, "Mo_sv_GW and Te_sv_GW at 900 eV": 74.31}, "error_in_%": {"Mo and Te at 400 eV": -54.5, "Mo_pv and Te at 400 eV": -43.1, "Mo_sv_GW and Te_sv_GW at 900 eV": 1.1}}, {"distance_Å": 1.4, "all_electrons_eV": 48.32, "VASP_eV": {"Mo and Te at 400 eV": 26.44, "Mo_pv and Te at 400 eV": 32.12, "Mo_sv_GW and Te_sv_GW at 900 eV": 48.82}, "error_in_%": {"Mo and Te at 400 eV": -45.3, "Mo_pv and Te at 400 eV": -33.5, "Mo_sv_GW and Te_sv_GW at 900 eV": 1.0}}, {"distance_Å": 1.5, "all_electrons_eV": 30.78, "VASP_eV": {"Mo and Te at 400 eV": 19.92, "Mo_pv and Te at 400 eV": 23.72, "Mo_sv_GW and Te_sv_GW at 900 eV": 30.96}, "error_in_%": {"Mo and Te at 400 eV": -35.3, "Mo_pv and Te at 400 eV": -22.9, "Mo_sv_GW and Te_sv_GW at 900 eV": 0.6}}, {"distance_Å": 1.6, "all_electrons_eV": 18.43, "VASP_eV": {"Mo and Te at 400 eV": 13.49, "Mo_pv and Te at 400 eV": 15.88, "Mo_sv_GW and Te_sv_GW at 900 eV": 18.43}, "error_in_%": {"Mo and Te at 400 eV": -26.8, "Mo_pv and Te at 400 eV": -13.8, "Mo_sv_GW and Te_sv_GW at 900 eV": 0.0}}, {"distance_Å": 1.8, "all_electrons_eV": 4.301, "VASP_eV": {"Mo and Te at 400 eV": 3.309, "Mo_pv and Te at 400 eV": 4.021, "Mo_sv_GW and Te_sv_GW at 900 eV": 4.252}, "error_in_%": {"Mo and Te at 400 eV": -23.1, "Mo_pv and Te at 400 eV": -6.5, "Mo_sv_GW and Te_sv_GW at 900 eV": -1.2}}, {"distance_Å": 2.0, "all_electrons_eV": -1.859, "VASP_eV": {"Mo and Te at 400 eV": -2.113, "Mo_pv and Te at 400 eV": -1.967, "Mo_sv_GW and Te_sv_GW at 900 eV": -1.892}}, {"distance_Å": 2.2, "all_electrons_eV": -4.212, "VASP_eV": {"Mo and Te at 400 eV": -4.294, "Mo_pv and Te at 400 eV": -4.279, "Mo_sv_GW and Te_sv_GW at 900 eV": -4.229}}, {"distance_Å": 2.4, "all_electrons_eV": -4.766, "VASP_eV": {"Mo and Te at 400 eV": -4.783, "Mo_pv and Te at 400 eV": -4.794, "Mo_sv_GW and Te_sv_GW at 900 eV": -4.772}}]}, "run_times": ["a free atom's levels in PySCF, in r²SCAN and then Hartree–Fock, to choose its frozen core, 2 runs (1 atoms): 5 to 10 s each on 16 vCPUs (AMD EPYC).", "all-electron runs of a free atom in PySCF: a search of its configurations in r²SCAN, and then LDA, PBE0, ωB97M-V, Hartree–Fock, MP2 and CCSD(T), 2 runs (1 atoms): 67 to 209 s each on 16 vCPUs (AMD EPYC).", "all-electron runs of the pair at each distance in PySCF: a search of its configurations in r²SCAN, and then LDA, PBE0, ωB97M-V, Hartree–Fock, MP2 and CCSD(T) (2 atoms): 8,535 s on 32 vCPUs (AMD EPYC).", "a search of the pair's configurations, in all-electron Hartree–Fock in PySCF (2 atoms): 4,110 s on 16 vCPUs (AMD EPYC).", "all-electron runs of a free atom in PySCF, from each high-spin filling of its s and d orbitals: r²SCAN, LDA, PBE0, ωB97M-V, Hartree–Fock, MP2 and CCSD(T) (1 atoms): 227 s on 16 vCPUs (AMD EPYC).", "all-electron r²SCAN single points without spin in PySCF, of the pair and its atoms (2 atoms): 217 s on 16 vCPUs (Intel Xeon)."]}